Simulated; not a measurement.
{"material": "amorphous SiO₂/largely crystalline HfO₂ with an oxide layer of 75% Zr and 25% Hg", "family": "dipole layers between amorphous silica and largely crystalline hafnia", "design": {"dopant": "Zr", "codopant": "Hg", "share": 25}, "added_cations_1e14_per_cm2": {"Hg": 1.81, "Zr": 5.44}, "method": "Learned potentials made this structure. NEP89 quenched the two films, and PET-MAD relaxed them, and then, with every mass set to 25 u, melted the middle of the stack at 5000 K, held it at 3200 K for 4.5 ps, cooled it to 1400 K in 9 ps and then to 100 K, and relaxed it. r²SCAN at 500 eV (PAW, Γ point, dipole correction) then relaxed it for up to 12 steps, towards 0.12 eV/Å. Atoms tagged 0 stayed where the potentials put them, and those tagged 2 moved as one body. The undoped stacks' and crystalline oxides' values were calculated beforehand in the DFT code, with the same PAW files. A threshold shift is the vacuum step of a blank, which is the same stack with a layer of HfO₂, less this stack's.", "check_against_measurements": "This method missed its check: for six elements, differences between mean shifts were 0.32 V off, where 0.25 was allowed and predicting no change gives 0.44. That supports a large change's direction, and not its size. The other quantities are unchecked. No measured shift was compared for Hg. No measured shift was compared for Zr.", "limits": "There is no silicon channel, gate metal or fixed charge, and the layer was put at the interface by hand. The potentials have no explicit long-range electrostatics. PET-MAD's energies favour large dipoles more than r²SCAN's do, so it probably exaggerates differences between layers. The slab's free faces can set its gap. The melt's height is fixed by an assumed volume for each oxide, which the added thickness mostly repeats.", "note": "This is one small glass. Its step scatters from glass to glass by 0.6 to 1.2 V, depending on the layer, so only the mean of many is a prediction. A state's shares are as the DFT code divides it among the atoms, and another division would give other shares.", "zero_of_the_shifts": "The blank only adds HfO₂ to HfO₂, which should shift nothing, yet its vacuum step lies 0.26 ± 0.05 V from that of the stack with no layer, for an unknown cause. So the zero of these shifts is unsure by about that much, and those from the blank were mostly more negative than the measured ones.", "threshold_shift_of_all_cells_V": {"mean": -0.465, "standard_error": 0.078, "cells": 104, "mean_from_the_stack_with_no_layer": -0.166}, "r2SCAN": {"vacuum_step_hafnia_less_silica_eV": -1.371, "slab_gap_eV": 3.349, "highest_filled_state_shares": {"Si": 0.01, "O": 0.86, "Hf": 0.02, "Zr": 0.02, "Hg": 0.09}, "lowest_empty_state_shares": {"Si": 0.02, "O": 0.51, "Hf": 0.03, "Zr": 0.05, "Hg": 0.39}, "threshold_shift_V": -0.234, "largest_force_left_eV_per_angstrom": 0.119, "dopants": {"Hg": {"effective_coordination_number": 2.38, "oxygen_bond_angstrom": 2.086, "share_of_its_oxygens_on_Si": 0.6, "share_of_its_oxygens_on_Hf": 0.6}, "Zr": {"effective_coordination_number": 5.03, "oxygen_bond_angstrom": 2.063, "share_of_its_oxygens_on_Si": 0.24, "share_of_its_oxygens_on_Hf": 0.69}}, "Si_O_Si_bridges": 43, "oxygens_on_one_Si": 10, "O_O_bonds": 0}, "structure_from_the_learned_potentials": {"cell_angstrom": [10.5, 10.5, 29.0], "elements": "Si Si O O Si O O Si O Si Si Si O O O O Si Si O O O O Si O O O O O Si O Si O O O O O Si O Si O Si O O O O O O O O O Si O Si Si Si Si O Si O O O O O Si Si O O O O O O Si O Hf O Hf O O O O O O O O O Hf O Hf Hf O O O O O O Hf Hf O Hf Hf O O O O O O Hf Hf O Hf Hf Hf O O Hf O Hf O O Hf O Hf O O Hf Hf O Hf O O O O O O Hf O O O O Hf O Hf O O Zr Zr O O O Zr O O Hg Zr O O O O Hg O O O O Zr Zr O", "tags": "0110000100011010001011010101101001010110101110000001011100011110110101012221211111212112122112121111211222211121222122222222121122211122112211111111111111111111111111", "positions_angstrom": [[4.136, 7.156, 6.322], [5.631, 9.879, 13.069], [7.64, 2.587, 11.103], [8.192, 3.64, 8.64], [0.783, 10.255, 5.974], [3.46, 0.611, 9.006], [5.888, 6.121, 8.54], [4.2, 7.499, 11.99], [10.328, 5.417, 7.918], [1.398, 2.364, 6.467], [1.23, 7.497, 5.893], [6.925, 7.217, 12.915], [6.903, 8.842, 13.027], [1.045, 3.868, 6.043], [2.597, 2.703, 10.062], [9.166, 0.664, 8.839], [3.33, 0.616, 7.398], [4.938, 7.411, 8.937], [7.707, 7.011, 11.516], [4.761, 0.127, 6.859], [5.761, 3.41, 12.794], [9.902, 4.945, 15.146], [5.347, 4.935, 7.518], [2.672, 0.624, 11.795], [4.253, 4.158, 8.427], [4.565, 6.172, 18.139], [7.31, 9.97, 7.075], [1.401, 6.619, 9.874], [9.117, 6.489, 10.971], [4.71, 5.647, 6.202], [8.654, 3.462, 10.188], [0.608, 2.029, 7.848], [0.932, 1.259, 5.338], [1.024, 0.544, 9.924], [3.703, 7.352, 7.88], [3.805, 4.622, 11.12], [5.804, 9.42, 7.143], [5.172, 2.509, 10.39], [0.876, 4.426, 14.656], [8.168, 1.87, 6.693], [10.465, 1.505, 9.222], [9.794, 10.191, 6.57], [4.384, 9.061, 12.37], [5.982, 0.762, 12.282], [2.725, 6.758, 12.3], [0.265, 6.257, 5.449], [1.03, 7.616, 7.522], [5.348, 8.243, 6.075], [2.071, 10.156, 6.992], [5.714, 8.797, 8.647], [7.937, 3.423, 7.066], [10.076, 2.704, 10.204], [8.584, 0.428, 7.317], [2.512, 1.093, 10.235], [3.992, 3.557, 9.938], [1.375, 7.221, 11.383], [6.418, 3.913, 6.89], [10.377, 4.962, 6.356], [2.784, 7.264, 5.465], [4.401, 7.366, 10.42], [5.346, 9.984, 14.652], [8.949, 4.905, 10.826], [7.631, 6.461, 14.118], [0.256, 6.779, 8.687], [6.146, 2.29, 11.68], [1.599, 8.808, 11.42], [2.973, 2.084, 6.769], [9.442, 7.23, 9.535], [0.846, 8.879, 5.122], [10.4, 6.822, 11.968], [8.918, 4.305, 6.112], [1.651, 10.033, 12.504], [3.572, 0.636, 23.813], [10.191, 7.634, 22.35], [6.058, 2.385, 22.05], [3.23, 5.842, 19.784], [6.055, 5.884, 22.057], [7.49, 7.778, 19.964], [9.581, 1.815, 17.976], [6.978, 7.679, 16.58], [0.918, 0.082, 16.15], [2.108, 9.491, 13.997], [0.806, 9.382, 22.058], [7.211, 9.577, 18.167], [0.804, 5.885, 22.063], [0.684, 7.663, 18.517], [9.898, 7.909, 15.393], [2.278, 2.385, 23.442], [5.69, 4.217, 18.148], [8.82, 4.133, 23.818], [8.781, 2.39, 21.854], [7.454, 0.653, 20.081], [10.004, 0.645, 20.173], [3.534, 2.392, 21.858], [7.006, 2.822, 18.832], [10.191, 4.134, 22.347], [3.113, 2.414, 19.708], [3.498, 3.038, 14.256], [6.851, 9.83, 16.024], [8.704, 2.298, 19.762], [6.056, 9.383, 22.054], [6.4, 1.074, 16.714], [9.558, 6.404, 17.9], [3.532, 9.382, 21.861], [3.569, 4.134, 23.816], [8.778, 5.883, 21.862], [2.277, 5.883, 23.446], [3.376, 9.348, 19.704], [4.759, 9.395, 18.203], [8.6, 9.481, 19.735], [2.277, 9.383, 23.445], [3.298, 6.099, 16.459], [8.82, 0.637, 23.808], [8.818, 7.634, 23.82], [7.526, 9.383, 23.442], [10.006, 7.583, 20.21], [10.194, 0.635, 22.341], [6.379, 4.133, 23.868], [3.529, 5.883, 21.86], [7.528, 2.385, 23.438], [3.569, 7.633, 23.815], [4.944, 0.635, 22.344], [6.381, 0.636, 23.868], [1.129, 4.133, 23.874], [8.668, 6.0, 19.721], [7.526, 5.883, 23.445], [1.15, 4.146, 13.07], [3.07, 2.646, 16.254], [1.131, 0.635, 23.868], [1.128, 7.636, 23.878], [6.378, 7.635, 23.87], [3.803, 7.828, 15.824], [4.612, 0.645, 20.219], [7.25, 4.491, 16.378], [4.94, 4.134, 22.342], [8.78, 9.38, 21.86], [4.759, 4.265, 20.064], [2.144, 7.632, 19.963], [0.806, 2.386, 22.054], [4.941, 7.632, 22.344], [9.489, 4.162, 20.105], [6.062, 7.714, 18.547], [2.195, 4.18, 19.907], [9.997, 9.326, 18.262], [8.575, 6.533, 15.929], [2.895, 9.617, 15.89], [4.479, 2.424, 18.195], [0.138, 10.465, 12.886], [2.183, 5.459, 14.865], [10.248, 9.783, 14.756], [3.666, 0.824, 16.142], [1.917, 2.234, 17.966], [6.54, 3.804, 14.605], [0.761, 0.553, 18.261], [1.926, 6.154, 17.844], [2.134, 0.522, 19.81], [1.161, 3.149, 15.614], [8.454, 10.428, 15.134], [9.326, 3.287, 16.56], [4.726, 7.675, 20.213], [6.966, 5.684, 18.76], [4.306, 4.299, 16.497], [2.081, 9.18, 17.901], [3.125, 4.421, 13.002], [5.982, 0.843, 18.643], [5.345, 6.668, 12.806]]}, "structure_after_r2SCAN": {"cell_angstrom": [10.5, 10.5, 29.0], "elements": "Si Si O O Si O O Si O Si Si Si O O O O Si Si O O O O Si O O O O O Si O Si O O O O O Si O Si O Si O O O O O O O O O Si O Si Si Si Si O Si O O O O O Si Si O O O O O O Si O Hf O Hf O O O O O O O O O Hf O Hf Hf O O O O O O Hf Hf O Hf Hf O O O O O O Hf Hf O Hf Hf Hf O O Hf O Hf O O Hf O Hf O O Hf Hf O Hf O O O O O O Hf O O O O Hf O Hf O O Zr Zr O O O Zr O O Hg Zr O O O O Hg O O O O Zr Zr O", "tags": "0110000100011010001011010101101001010110101110000001011100011110110101012221211111212112122112121111211222211121222122222222121122211122112211111111111111111111111111", "positions_angstrom": [[4.136, 7.156, 6.322], [5.605, 10.101, 13.029], [7.704, 2.672, 11.099], [8.192, 3.64, 8.64], [0.783, 10.255, 5.974], [3.46, 0.611, 9.006], [5.888, 6.121, 8.54], [4.188, 7.708, 11.969], [10.328, 5.417, 7.918], [1.398, 2.364, 6.467], [1.23, 7.497, 5.893], [6.903, 7.421, 12.885], [6.849, 9.04, 12.99], [1.045, 3.868, 6.043], [2.621, 2.778, 10.018], [9.166, 0.664, 8.839], [3.33, 0.616, 7.398], [4.938, 7.411, 8.937], [7.663, 7.138, 11.483], [4.761, 0.127, 6.859], [5.928, 3.597, 12.808], [9.984, 5.45, 15.114], [5.347, 4.935, 7.518], [2.699, 0.77, 11.765], [4.253, 4.158, 8.427], [4.644, 6.764, 18.038], [7.31, 9.97, 7.075], [1.383, 6.709, 9.897], [9.077, 6.601, 10.944], [4.71, 5.647, 6.202], [8.693, 3.549, 10.178], [0.608, 2.029, 7.848], [0.932, 1.259, 5.338], [1.034, 0.616, 9.929], [3.703, 7.352, 7.88], [3.802, 4.776, 11.053], [5.804, 9.42, 7.143], [5.21, 2.67, 10.428], [0.954, 4.923, 14.603], [8.168, 1.87, 6.693], [10.447, 1.538, 9.222], [9.794, 10.191, 6.57], [4.355, 9.256, 12.361], [6.0, 0.936, 12.221], [2.712, 6.987, 12.261], [0.265, 6.257, 5.449], [1.03, 7.616, 7.522], [5.348, 8.243, 6.075], [2.071, 10.156, 6.992], [5.714, 8.797, 8.647], [7.937, 3.423, 7.066], [10.107, 2.78, 10.173], [8.584, 0.428, 7.317], [2.524, 1.178, 10.2], [4.0, 3.64, 9.946], [1.32, 7.39, 11.374], [6.418, 3.913, 6.89], [10.377, 4.962, 6.356], [2.784, 7.264, 5.465], [4.422, 7.478, 10.424], [5.329, 10.366, 14.595], [8.945, 5.008, 10.804], [7.639, 6.742, 14.107], [0.256, 6.779, 8.687], [6.214, 2.465, 11.692], [1.527, 8.976, 11.428], [2.973, 2.084, 6.769], [9.424, 7.277, 9.483], [0.846, 8.879, 5.122], [10.342, 6.99, 11.94], [8.918, 4.305, 6.112], [1.61, 10.248, 12.455], [3.665, 1.29, 23.705], [10.285, 8.288, 22.241], [6.151, 3.038, 21.941], [3.316, 6.458, 19.685], [6.149, 6.537, 21.948], [7.577, 8.412, 19.862], [9.625, 2.392, 17.88], [7.029, 8.258, 16.485], [0.958, 0.633, 16.05], [2.062, 9.818, 13.974], [0.9, 10.036, 21.949], [7.296, 10.196, 18.06], [0.897, 6.539, 21.954], [0.773, 8.275, 18.428], [9.884, 8.406, 15.304], [2.372, 3.039, 23.333], [5.789, 4.838, 18.009], [8.913, 4.787, 23.71], [8.874, 3.043, 21.745], [7.543, 1.283, 19.976], [10.095, 1.288, 20.063], [3.627, 3.045, 21.749], [7.072, 3.435, 18.745], [10.284, 4.788, 22.238], [3.201, 3.048, 19.618], [3.614, 3.474, 14.213], [6.87, 10.396, 15.946], [8.78, 2.934, 19.661], [6.15, 10.037, 21.946], [6.453, 1.671, 16.583], [9.646, 7.006, 17.816], [3.625, 10.036, 21.752], [3.663, 4.788, 23.707], [8.871, 6.537, 21.753], [2.371, 6.537, 23.338], [3.464, 9.975, 19.594], [4.846, 10.003, 18.086], [8.683, 10.114, 19.626], [2.371, 10.036, 23.336], [3.356, 6.64, 16.372], [8.914, 1.29, 23.7], [8.912, 8.288, 23.711], [7.62, 10.036, 23.334], [10.093, 8.215, 20.106], [10.288, 1.288, 22.232], [6.472, 4.787, 23.759], [3.622, 6.537, 21.751], [7.622, 3.039, 23.33], [3.662, 8.287, 23.706], [5.038, 1.288, 22.235], [6.474, 1.29, 23.759], [1.222, 4.786, 23.765], [8.75, 6.633, 19.624], [7.62, 6.536, 23.336], [1.216, 4.588, 13.025], [3.184, 3.184, 16.203], [1.225, 1.289, 23.759], [1.222, 8.29, 23.769], [6.472, 8.288, 23.762], [3.847, 8.365, 15.757], [4.706, 1.284, 20.102], [7.27, 5.036, 16.334], [5.034, 4.788, 22.234], [8.874, 10.034, 21.751], [4.837, 4.888, 19.968], [2.234, 8.261, 19.871], [0.9, 3.04, 21.946], [5.035, 8.286, 22.235], [9.566, 4.797, 19.996], [6.135, 8.319, 18.463], [2.273, 4.807, 19.827], [10.081, 9.939, 18.163], [8.579, 7.044, 15.902], [2.949, 10.148, 15.805], [4.554, 3.043, 18.083], [0.115, 10.767, 12.779], [2.236, 5.961, 14.81], [10.248, 10.278, 14.706], [3.728, 1.347, 16.099], [1.984, 2.86, 17.901], [6.625, 4.161, 14.606], [0.848, 1.162, 18.165], [1.999, 6.754, 17.766], [2.223, 1.134, 19.711], [1.273, 3.646, 15.539], [8.44, 10.953, 14.987], [9.501, 3.864, 16.505], [4.815, 8.308, 20.106], [7.054, 6.311, 18.657], [4.404, 4.879, 16.371], [2.164, 9.792, 17.816], [3.191, 4.802, 12.941], [6.073, 1.474, 18.534], [5.309, 6.863, 12.818]]}, "run_times": ["melt and quench of 2 cells with the learned potential PET-MAD, 64 runs (166 atoms): 2,075 to 6,027 s each on 4 vCPUs (AMD EPYC, Intel Xeon).", "r²SCAN relaxation, 120 runs (166 atoms): 161 to 1,134 s each on 16 vCPUs (AMD EPYC, Intel Xeon).", "HSE06 single point, 3 runs (166 atoms): 475 to 554 s each on 16 vCPUs (AMD EPYC)."]}